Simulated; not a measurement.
{"formula": "ZnSnN2", "space_group": "I-42d", "property": "point defect", "of": {"defect": "Sn on Zn's site"}, "method": {"name": "DD-RSH-CAM supercell at one k-point, with the atoms held where r²SCAN left them after a search in PBEsol, and corrected for its size", "program": "VASP 6.6.1, with our DFT code for the band gap and the permittivities, and pydefect 0.10.1 for the correction", "known_error": "This sort of defect wasn't checked systematically, but donors' levels deeper than 0.1 eV were 0.4 eV from measured ones on average, and anion vacancies' 0.2 eV."}, "notes": ["Those differ slightly, which adds to the error of any difference between the runs, and can by itself fail a check.", "Only the nearest neighbours are listed, so longer bonds may be left out.", "A shallow level's depth isn't the hybrid's own, since the model takes its mass and permittivity from the study in r²SCAN."], "caution": "Some of these results are doubtful; see the notes after them.", "values": {"host_band_gap_eV": 1.25, "stable_charges": [2, 1, 0], "further_charges_may_be_stable": true, "transition_levels": [{"charges": "+2/+1", "above_valence_band_eV": 1.22, "below_conduction_band_eV": 0.03, "kind": "shallow donor"}, {"charges": "+1/0", "above_valence_band_eV": 1.25, "below_conduction_band_eV": 0.0, "kind": "shallow donor"}]}, "structure": {"cell": {"a": 4.745, "c": 9.575}, "sites": [["Zn", "4a", 0, 0, 0], ["Sn", "4b", 0, 0, 0.5], ["N", "8d", 0.2468, 0.25, 0.125]], "relaxed_in": "r²SCAN", "starting_structure": "a calculated one from the Open Quantum Materials Database"}, "ground_state": {"method": "r²SCAN", "program": "our DFT code", "energy_above_hull_meV_per_atom": 8, "magnetic_order": "none"}, "notes_on_the_results": {"notes": ["Charges from +2 to 0 were calculated, in a supercell of 64 atoms whose images lie 9.5 Å apart. There, at one mean-value k-point, away from Γ, VASP relaxed seven defect structures with PBEsol, and then, with r²SCAN, the best at each charge that the defect held. A relaxation stops, often at its first step in the second functional, once it is predicted to gain under 4 meV more in the first or 8 meV in the second, and that gain is counted. One that runs out of steps may have up to 50 meV left. The size correction (after Kumagai and Oba) uses a static permittivity of 12.5 to 12.8 by axis, from our DFT code's perturbation theory with r²SCAN. That functional gives this crystal a direct gap of only 0.39 eV, so the permittivity is a rough one, from a coarse k-mesh that avoids the points of high symmetry.", "VASP then ran DD-RSH-CAM on two of the defect's structures and on the perfect cell, with the atoms held. Those are the states that were stable in r²SCAN or might become so, and the hybrid hasn't tested any other charge. The valence-band top is the perfect cell's highest level, moved by r²SCAN's step from its k-point to the true top, and the gap of 1.3 eV is DD-RSH-CAM's by our DFT code. These values leave out spin–orbit coupling, which hardly changes the ground state's gap. DD-RSH-CAM's share of exact exchange falls from 100% at short range to 12% at long range, which is the inverse of the crystal's electronic permittivity, and is half way between at 0.4 Å.", "As the Fermi level rises through the gap, the defect's charge goes from +2 to +1, then 0. (+2/+1) is shallow: no deeper state of its electron was found, and a hydrogen-like model with a calculated band mass of 0.087 free-electron masses binds it by roughly 0.03 eV. (+1/0) is shallow: no deeper state of its electron was found, and a hydrogen-like model with a calculated band mass of 0.087 free-electron masses binds it by under 0.01 eV. No negative state was found to be stable in the gap.", "Counting from the valence-band top, the study from r²SCAN's energies, in HSE06's gap of 1.2 eV, has (+2/+1) shallow, about 0.03 eV from the conduction-band bottom by a hydrogen-like model; (+1/0) shallow, under 0.01 eV from the conduction-band bottom by a hydrogen-like model.", "At a charge of +2, it has 4 N at 2.07 Å, where Zn had 4 N at 2.05 Å.", "In DD-RSH-CAM some of the charge is in a band at a charge of +1, so that state is left out.", "No run was made at a negative charge, since the search stops where PBEsol shows no level of the defect's own for more electrons, so such a state isn't ruled out.", "These further numbers aren't settled. A state at a charge of +1 isn't counted, since some of the charge is in a band. If it is counted, then by DD-RSH-CAM's own states, at +2 and +1, (+2/+1) lies 0.55 eV inside the conduction band. The energy of so spread an electron depends on the cell. At its one k-point, the perfect crystal's lowest empty level lies 1.34 eV above the conduction-band bottom, and the electron gains up to 0.23 eV by exchange with itself.", "The remaining notes are on the crystal's structure and ground state.", "The crystal lies 8 meV per atom above another structure of this formula, one from the Materials Project in space group Pna2_1.", "In r²SCAN, a gap as narrow as this crystal's is often half the real one, or less."]}, "run_times": {"this_property": ["Our DFT code, r²SCAN DFPT permittivity and Born charges with their ground state (8 atoms, 400 k-points, further k-points of its own for the field's response): 20 s on 16 vCPUs (AMD EPYC).", "Our DFT code, RPA@r²SCAN dielectric matrix at one q-point with its ground state (8 atoms, 9 k-points, 968 empty bands, 150 eV screening cutoff): 12 s on 16 vCPUs (AMD EPYC).", "Our DFT code, DD-RSH-CAM single point (8 atoms, 147 k-points): 11 min on 16 vCPUs (AMD EPYC).", "Our DFT code, r²SCAN single point (8 atoms, 75 k-points): 5 s on 4 vCPUs (AMD EPYC).", "Our DFT code, HSE06 single point (8 atoms, 147 k-points): 7.5 min on 16 vCPUs (AMD EPYC).", "Our DFT code, r²SCAN single point with band energies (8 atoms, 6×6×6 k-mesh, bands at 4 k-points): 9 s on 4 vCPUs (AMD EPYC).", "Our DFT code, r²SCAN DFPT permittivity and Born charges with their ground state (8 atoms, 75 k-points): 3.1 min on 4 vCPUs (AMD EPYC).", "Our DFT code, r²SCAN DFPT Γ-point phonons with their ground state (8 atoms, 75 k-points): 10 min on 4 vCPUs (AMD EPYC).", "pydefect, finite-size charge corrections, 7 runs: 2 s each on 4 vCPUs, summing to 14 s.", "Its runs, timed or not, include those on the perfect crystal, and the semilocal search for the defect's structures."]}}